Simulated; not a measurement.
{"property": "migration barrier of a dopant or an impurity", "host": "SiGe", "host_structure": "ordered zinc-blende", "guest": "O", "defect": "interstitial O", "charge": 0, "unpaired_electrons": 0, "choice_of_charge": "A rough first look in r²SCAN tried the charges +2, 0 and −2, and set aside +2, for which it had no lowest form that held its carriers. This one was taken as the lowest of the rest over part of the gap. It needn't be the stable one at a given Fermi level.", "definition": "The highest point of the lowest path that was found on which the guest can travel without end in at least one direction, counted from the defect's lowest form (a form is a relaxed local minimum), at a fixed charge and spin. As for diffusion in equilibrium, the path needn't pass through that form, though a guest that starts there has to get out of it first. The guest may take a host atom's site while that atom stays beside it (within 3.3 Å for the lowest form, unless the path has a lower one, and about 4.7 Å on the way, or 0.3 Å more in the larger cell). It leaves out the energy to form the defect, and any trapping at others.", "method": "Plane-wave PAW DFT in our DFT code, on the host's r²SCAN lattice, with the supercell fixed and all atoms free. Forms were relaxed from many starts and joined by climbing-image elastic bands, in r²SCAN at 420 eV, in 64 sites with 2×2×2 k-points. The search then went on from its low forms and hops in 216 sites with one mean-value k-point. In all it took 89 relaxations and 94 bands in r²SCAN. r²SCAN's barrier is from single points on the deciding structures, at 520 eV with 2×2×2 k-points. HSE06's adds to each of those the change from r²SCAN to HSE06 in the 64-site cell, where both relaxed the forms and the bands. HSE06 had no search of its own. The barrier has no spin polarisation. Single points at 420 eV, with the searches' k-points, then tested the lowest form and the highest saddle against r²SCAN's triplet and, if that lay under 2.5 eV above, against a start with opposite spins. Warnings about magnetism can come from those. There is no zero-point, thermal, spin–orbit or added dispersion term.", "known_errors": "Against measured barriers of interstitials, r²SCAN missed 13 in covalent semiconductors, mostly silicon, by 0.11 eV on average (at worst 0.75 too low); 5 of H, Li and He in TiO₂, SnO₂ and In₂O₃ by 0.42 eV on average (at worst 1.15 too low); and 10 loosely measured ones, most in nitrides, by 0.43 eV on average (at worst 1.15 too low). HSE06 did about as well. None was of a halogen or in HfO₂, ZrO₂ or Al₂O₃, and a measured barrier can include trapping or be along a harder direction. The search can miss a lower form or path. A second one, with other random starts and twice the effort, moved 3 of 97 barriers by over 0.1 eV. VASP, on the same structures, came within 0.02 eV of 18 r²SCAN barriers of closed-shell defects in hosts with a gap, on average, and 0.11 at worst.", "doubts": ["Some of these results are doubtful; see the notes after them."], "migration_barrier_eV": {"r2SCAN": 2.07, "HSE06": 2.3}, "r2SCAN_barrier_is_for_travel": "in all three dimensions", "directions": {"about": "These are r²SCAN's as relaxed, and those by extent count from form A. Directions and planes are in the conventional cell, and stand for their equivalents, which together may span more dimensions than one path does. All but the lowest had a lighter search, and so are upper bounds.", "r2SCAN_barriers_by_extent_of_travel_eV": {"in all three dimensions": 2.23}}, "path": {"about": "Structures and energies here are r²SCAN's as relaxed, before the final single points, and energies count from form A. A letter stands for all of a form's copies by symmetry, and a hop may be taken either way. Up to five of the lowest forms are listed, with those on the path. Other atoms than those named may lie well off their sites. A hop's end can differ from its form's energy, since with few k-points the copies do, and since nearly alike structures count as one form.", "forms": {"A": {"r2SCAN_energy_eV": 0.0, "is": "O between the sites. Nearest to the guest are 1 Si at 1.60 Å and 1 Ge at 1.78 Å."}, "B": {"r2SCAN_energy_eV": 0.14, "is": "O between the sites. Nearest to the guest are 1 Si at 1.61 Å and 1 Ge at 1.78 Å."}, "C": {"r2SCAN_energy_eV": 1.63, "is": "O between the sites. Nearest to the guest are 1 Si at 1.64 Å and 1 Ge at 1.85 Å."}, "D": {"r2SCAN_energy_eV": 1.87, "is": "O between the sites. Nearest to the guest are 2 Si at 1.71 Å."}, "E": {"r2SCAN_energy_eV": 2.12, "is": "O between the sites. Nearest to the guest are 1 Si at 1.71 Å and 2 Ge at 1.99 to 2.07 Å."}}, "hops": [{"hop": 1, "between": ["A", "D"], "largest_moves": "O by 1.8 Å", "r2SCAN_energies_along_it_eV": [0.15, 0.16, 0.59, 1.58, 2.23, 2.1], "is_the_highest": true}, {"hop": 2, "between": ["D", "D"], "largest_moves": "Si by 0.5 Å, Si by 0.5 Å and O by 0.5 Å", "r2SCAN_energies_along_it_eV": [2.1, 2.07, 2.06, 1.93, 1.87]}], "a_sequence_of_hops_that_repeats": [1, 2, 1], "at_the_highest_saddle": "Nearest to the guest are 2 Si at 1.68 to 1.74 Å."}, "r2SCAN_as_relaxed_by_sites_in_the_supercell_eV": {"64": 2.0, "216": 2.23, "64, for the larger cell's form and saddle": 2.0}, "structures": {"about": "The cells are the host's r²SCAN ones. The atoms are those within 4.5 Å of the guest, in Å from it, as r²SCAN relaxed them. The saddle needn't lie beside the lowest form.", "space_group": "F-43m (216)", "conventional_cell_ang": [[5.545, 0.0, 0.0], [0.0, 5.545, 0.0], [0.0, 0.0, 5.545]], "supercell_ang": [[0.0, 0.0, 16.635], [16.635, 0.0, 0.0], [0.0, 16.635, 0.0]], "lowest_form": ["O 0.00 0.00 0.00", "Si -0.71 0.73 1.24", "Ge 1.20 -1.17 -0.61", "Ge -2.02 2.04 -0.24", "Si -0.44 -2.40 -1.81", "Si 2.43 0.47 -1.81", "Ge -1.92 -0.86 2.53", "Ge 0.88 1.94 2.53", "Si 2.36 -2.33 1.10", "Ge -1.83 -0.88 -3.04", "Si -3.23 0.52 -1.65", "Ge 0.91 1.86 -3.05", "Si -0.49 3.26 -1.65", "Si -3.23 -2.25 1.08", "Ge -1.84 -3.65 -0.30", "Si 2.28 3.26 1.08", "Ge 3.68 1.87 -0.31", "Si -0.48 -2.25 3.86"], "highest_saddle": ["O 0.00 0.00 0.00", "Si 1.13 -0.54 -1.13", "Si -1.13 -0.69 1.13", "Ge -0.16 -2.64 0.16", "Si 1.36 1.95 1.47", "Si -1.47 1.95 -1.36", "Ge 2.83 0.62 0.07", "Ge -0.07 0.62 -2.83", "Ge -0.04 0.56 2.87", "Ge -2.87 0.56 0.04", "Ge -0.06 3.30 0.06", "Ge 2.57 -2.23 -2.57", "Si 1.39 -3.75 1.51", "Si -1.51 -3.75 -1.39", "Ge -2.72 -2.13 2.72", "Si 4.12 -0.83 1.45", "Si -1.45 -0.83 -4.12", "Ge 2.71 -2.22 2.83", "Ge -2.83 -2.22 -2.71"]}, "notes_on_the_results": {"doubts": ["The final single points moved r²SCAN's barrier by -0.16 eV, so it depends on the k-points, or on which electronic state a run finds."]}, "warnings_in_any_run_including_those_set_aside": {"cutoff_below_recommended": "The cutoff of 420 eV is below the recommended 500 eV.", "lost_moment": "An atom or the cell lost its initial magnetic moment.", "barrier_in_doubt": "The path is highest at an end point, so it has no barrier, to the accuracy of force_tolerance.", "neb_end_point": "The first end point is at least 1.715 eV higher than another geometry on the same side of the energy maximum, so the barrier from this end point is underestimated.", "gap_may_close": "The band gap may be spurious or overestimated because this calculation uses exact exchange with too few k-points.", "excitonic_instability": "This calculation may have missed a lower-energy state that has a band gap or unpaired electrons."}, "run_times": ["a first look at one charge, with several r²SCAN relaxations side by side, in our DFT code (65 atoms): 838 s on 16 vCPUs (AMD EPYC).", "a stretch of the search, which is many r²SCAN relaxations and elastic bands, in our DFT code, 8 runs (65 to 217 atoms): 2,580 to 8,022 s each on 16 vCPUs (AMD EPYC).", "r²SCAN single point, in our DFT code, 2 runs (65 atoms): 44 to 49 s each on 16 vCPUs (AMD EPYC).", "r²SCAN single point, at the higher cutoff and on the finer mesh, in our DFT code, 6 runs (217 atoms): 326 to 555 s each on 16 vCPUs (AMD EPYC, Intel Xeon).", "relaxations in r²SCAN and then in HSE06, in our DFT code, 2 runs (65 atoms): 184 to 189 s each on 16 vCPUs (AMD EPYC).", "elastic bands in r²SCAN and then in HSE06, with their ends' relaxations, in our DFT code, 4 runs (65 atoms): 921 to 2,107 s each on 16 vCPUs (AMD EPYC).", "HSE06 single point, in our DFT code (65 atoms): 153 s on 16 vCPUs (AMD EPYC).", "r²SCAN single points that test a closed shell against spin-polarised states, in our DFT code (217 atoms): 768 s on 16 vCPUs (AMD EPYC).", "r²SCAN and HSE06 single points that test a closed shell against spin-polarised states, in our DFT code, 2 runs (65 atoms): 923 to 1,123 s each on 16 vCPUs (AMD EPYC)."]}